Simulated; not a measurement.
{"formula": "YScO2", "space_group": "R-3m", "property": "relaxed structure and formation energy", "method": {"name": "r²SCAN", "program": "dft", "known_error": "On oxides and halides in our tests, it missed measured formation enthalpies by 0.07 eV per atom and volumes by 1% on average. Its competing phases and elements may have used one too. Put on one zero, their energies agreed within 0.13 meV per atom in nine of ten, but about one magnetic run in fifty ended in another state."}, "notes": ["A learned potential took the relaxation's first steps, and DFT finished it. No distortion of lower symmetry was looked for, except any that an order of spins or orbitals brings, so the crystal may be unstable against one.", "The hull is built from a list of measured and predicted phases of these elements, in the same method. Most of those were relaxed by a learned potential and then loosely by DFT, which in a few left the potential's cell as it was.", "In our tests the cohesive energies of 22 transition metals missed by 0.4 eV per atom on average, and a compound carries its elements' errors in proportion.", "The formation energy is relative to hcp Y (ferromagnetic in r²SCAN, unlike the real metal; the moments lower that metal by about 40 meV per Y atom), hcp Sc (ferromagnetic in r²SCAN, unlike the real metal; the moments lower that metal by about 40 meV per Sc atom) and O₂ molecules.", "Our list of phases has no other structure of this formula, so none was compared.", "The relaxed crystal is itself among the listed phases, one from the Materials Project."], "caution": "Some of these results are doubtful; see the notes after them.", "values": {"formation_energy_eV_per_atom": -3.16, "energy_above_hull_meV_per_atom": 68, "cohesive_energy_eV_per_atom": 6.62, "band_gap_eV": 0.0, "states_at_fermi_level_per_eV_per_atom": 0.16, "unenhanced_sommerfeld_coefficient_mJ_per_K2_per_mol_of_atoms": 0.37, "density_g_per_cm3": 4.12, "volume_Å3_per_atom": 16.71, "magnetic_order": "none", "dimensions_of_bonding": 3, "is_polar": false, "nearest_neighbours_Å": {"Sc–O": 2.01, "Y–O": 2.3}, "neighbours": {"Y": "6 O at 2.30 Å [YO₆ octahedron, angles 79 to 101°]", "Sc": "2 O at 2.01 Å (180° apart) and 6 Sc at 3.56 Å", "O": "1 Sc at 2.01 Å and 3 Y at 2.30 Å"}, "shortest_distances_of_other_pairs_Å": {"Y–Y": 3.56, "Y–Sc": 3.67}, "lowest_mixture_of_other_formulas": [{"formula": "Y3ScO6", "space_group": "R-3", "share_of_atoms": 0.833, "formation_energy_eV_per_atom": -3.873, "structure_is_by_analogy": true}, {"formula": "Sc", "share_of_atoms": 0.167}], "energy_above_that_mixture_meV_per_atom": 68}, "structure": {"cell": {"a": 3.559, "c": 18.275}, "sites": [["Y", "3a", 0, 0, 0], ["Sc", "3b", 0, 0, 0.5], ["O", "6c", 0, 0, 0.3898]], "relaxed_in": "r²SCAN", "before_relaxation": {"source": "a calculated one from the Materials Project", "space_group": "R-3m", "cell": {"a": 3.587, "c": 18.395}, "sites": [["Y", "3a", 0, 0, 0], ["Sc", "3b", 0, 0, 0.5], ["O", "6c", 0, 0, 0.39]]}}, "notes_on_the_results": {"notes": ["The states at the Fermi level are averaged over about 0.1 eV. Its bands overlap so little that this average may be what gives it most of them, so they and the Sommerfeld coefficient are only rough.", "Through its 6 O, Y shares edges with 6 Y. That count leaves out Sc.", "No lower state came from starting with parallel or opposed spins.", "It has no gap, as the valence and conduction bands overlap, by at least 0.13 eV.", "Its bands, in r²SCAN, touch or overlap only slightly, and that functional can close a real gap."]}, "run_times": {"relaxation_and_ground_state": ["The learned potential PET-MAD, first guess at the structure, which DFT may not use (4 atoms): 12 s on 4 vCPUs (AMD EPYC).", "r²SCAN single point, 8 runs: from 3 s (4 atoms, 256 k-points, spin-polarised, light settings) to 15 s (4 atoms, 196 k-points, spin-polarised) on 4 vCPUs, summing to 57 s.", "r²SCAN relaxation, 3 runs (4 atoms): from 4 s (256 k-points, 5 steps) to 30 s (4,000 k-points, 3 steps) on 4 vCPUs, summing to 40 s.", "r²SCAN single point with band energies, 4 runs (4 atoms, 864 k-points): from 4 s (bands at 30 k-points) to 29 s (bands at 1,260 k-points) on 4 vCPUs, summing to 43 s.", "Together these used 10 vCPU-minutes."]}}